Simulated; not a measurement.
{"formula": "HgZn3S4", "space_group": "Pmn2_1", "property": "surface energy and band edges", "of": {"face": "(1 1 0)", "termination": "S, with Zn at 0.09 Å and S at 0.43 Å beneath it as cut"}, "method": {"name": "r²SCAN on a slab, with HSE06 for the band edges that are marked so", "program": "dft", "known_error": "In our tests on ten faces, ionisation energies were on average 0.4 eV off in HSE06 and 0.8 in r²SCAN, and up to 1.1 and 1.7 too low (MgO), and seven faces' affinities 0.3 and 0.4 eV off on average, and up to 0.9 and 1.2; the surface energy is untested."}, "notes": ["The cut breaks 9.1 Zn–S (2.33 to 2.34 Å) bonds per nm², for the two new faces together.", "The slab is bare and stoichiometric. A learned potential (PET-OMat) chose its cut and starting positions, from which r²SCAN relaxed it, with its middle held. A reconstruction may have been missed.", "The values leave out spin–orbit coupling.", "The remaining notes are on the crystal's structure and ground state.", "The gap in r²SCAN is typically 20 to 30% too narrow, by our tests."], "structure": {"cell": {"a": 7.788, "b": 6.739, "c": 6.4}, "sites": [["Hg", "2a", 0, 0.1646, 0], ["Zn", "2a", 0, 0.8254, 0.495], ["Zn", "4b", 0.2494, 0.3358, 0.4933], ["S", "2a", 0, 0.1605, 0.3981], ["S", "2a", 0, 0.8086, 0.86], ["S", "4b", 0.2352, 0.657, 0.3584]], "relaxed_in": "r²SCAN", "starting_structure": "a calculated one from the Alexandria database", "slab": {"atoms": 48, "thickness_A": 15.3, "surface_cell": {"a": 6.4, "b": 10.3, "gamma": 90.0}}}, "values": {"surface_energy_J_per_m2": 0.46, "ionisation_energy_eV": 6.1, "electron_affinity_eV": 4.34, "ionisation_energy_hse06_eV": 6.51, "electron_affinity_hse06_eV": 4.1, "gap_at_face_eV": 1.75, "tensile_surface_stress_averaged_over_directions_N_per_m": 0.1, "outer_atoms_move_out_from_slab_middle_A": {"S": 0.08}}, "ground_state": {"method": "r²SCAN", "program": "dft", "energy_above_hull_meV_per_atom": 16, "magnetic_order": "none"}, "notes_on_the_results": {"notes": ["Another cut of this face gives 0.4 J/m²."]}, "run_times": {"this_property": ["The learned potential PET-OMat, first guess at the structure, which DFT may not use (16 atoms): 10 s on 4 vCPUs (Intel Xeon).", "The learned potential PET-OMat, screening and relaxations of candidate slabs, 3 runs (at most 128 atoms): from 61 s (1 face) to 4.8 min (13 faces) on 16 vCPUs (AMD EPYC), summing to 6.8 min.", "r²SCAN relaxation in a fixed cell, 10 runs (cell with vacuum): from 18 s (32 atoms, 9 k-points, 4 steps) to 44 s (48 atoms, 9 k-points, 4 steps) on 16 vCPUs, summing to 5.5 min.", "r²SCAN single point, 13 runs: from 11 s (16 atoms, 48 k-points) to 2.0 min (32 atoms, 8 k-points, cell with vacuum) on 4 vCPUs, summing to 9.2 min.", "r²SCAN single point, 6 runs (48 atoms, cell with vacuum): from 29 s to 39 s (both of those: 12 k-points) on 16 vCPUs (AMD EPYC), summing to 3.3 min.", "r²SCAN single point with band energies, 5 runs (48 atoms, cell with vacuum): from 41 s (8 k-points, bands at 14 k-points) to 76 s (12 k-points, bands at 20 k-points) on 16 vCPUs (AMD EPYC), summing to 5.0 min.", "r²SCAN single point with band energies, 2 runs (16 atoms, bands at 1 k-point): 10 s (24 k-points) and 13 s (36 k-points) on 4 vCPUs (AMD EPYC).", "HSE06 single point (16 atoms, 36 k-points): 17 s on 16 vCPUs (AMD EPYC).", "HSE06 single point, 5 runs (32 atoms, 4 k-points, cell with vacuum): 6.0 to 10 min each on 16 vCPUs (AMD EPYC), summing to 38 min.", "Together these used 16 vCPU-hours.", "These runs were for 5 cuts of its faces together."]}}